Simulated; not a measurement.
{"material": "amorphous Bi₄₀Ga₂₇Ti₁₆Te₁₇ oxide", "family": "optical oxide films and glasses", "design": {"base": "Bi", "second": "Ti", "second_percent": 16, "third": "Te", "third_percent": 17, "fourth": "Ga", "fourth_percent": 27}, "nominal_atomic_percent": {"Bi": 15.01, "Ga": 10.13, "O": 62.48, "Te": 6.38, "Ti": 6.0}, "method": "One cell of this glass, which learned potentials quenched from the melt and DFT then relaxed. One cell's values scatter about the glass's. Springs kept the hot anions from pairing. So fast a quench leaves more disorder than a real glass has, and the composition may really crystallise or unmix. VASP then calculated the cells in r²SCAN+rVV10 at one k-point, without spin. A cell counts as relaxed if no force is over 0.15 eV/Å. A learned potential proposes how the ions follow a strain or a field, and directions in which it slides are pinned. That can leave one cell's modulus a fifth too high. The moduli are Voigt's averages, an upper bound. Neighbours are counted within 1.32 times the cation's usual distance to its three nearest anions, and their means are over the cations. The mean bond length averages each kind of bond's median. The formation energy is from the elements' crystals and molecules, whose runs had their own cutoff and k-meshes, with no correction. The electrons' responses are plain r²SCAN's. ε∞ and the Born charges are from our DFT code, by perturbation theory on a 3×3×3 mesh, and the ions' part of κ from its r²SCAN+rVV10 forces at one k-point. For the charges and the ions' part, our DFT code first relaxed each cell's atoms and volume again, in r²SCAN+rVV10. ε∞, the other values and any relaxed structure shown are of the cells as VASP had relaxed them. The spectrum is VASP's, of independent electrons on a 2×2×2 mesh, with the empty bands raised by HSE06's shift. Tauc's line is fitted where α is 30,000 to 200,000 per cm, and no gap is given where it ends well below the cells' lowest transitions. The index is at 633 nm, from our DFT code's ε∞, with that spectrum's dispersion.", "check_against_measurements": {"summary": "Against measurements on dense films and bulk glasses of oxides and oxynitrides, this method's mean error, and its root-mean-square error in a change, were: density 1% low and 5% (45 cases); Young's modulus 18% low and 21% (29 cases); index 1% high and 3% (34 cases); dielectric constant κ 3% low and 37% (76 cases); Tauc gap 13% low and 23% (31 cases, and 1 with no value). Over amorphous materials of all sorts, they were 1% high and 2% for 50 bond lengths, and 1% high and 13% for 53 coordination numbers. No formation energy or thermal conductivity was compared. Those cases had ε∞, the Born charges and the forces from VASP, so the index and κ with our DFT code's haven't been compared with measurements.", "properties": {"density": {"bar": "met", "least_change_taken_as_resolved": "12%"}, "Young's modulus": {"bar": "missed, with an error in a change of 21% (23% among films), against a bar of 11% and 64% for predicting no change", "least_change_taken_as_resolved": "26%"}, "refractive index": {"bar": "missed, with an error in a change of 4.1% among films, against a bar of 3.5% and 19% for predicting no change", "least_change_taken_as_resolved": "7%"}, "dielectric constant κ": {"bar": "missed, with an error in a change of 37% (45% among films), against a bar of 15% and 90% for predicting no change", "least_change_taken_as_resolved": "57%"}, "Tauc gap": {"bar": "missed, with an error in a change of 23%, against a bar of 9% and 39% for predicting no change", "least_change_taken_as_resolved": "26%"}, "mean bond length": {"bar": "missed, with an error in a change of 2.7% among films, against a bar of 2% and 22% for predicting no change", "least_change_taken_as_resolved": "4%"}, "mean coordination number": {"bar": "missed, with an error in a change of 13% (15% among films), against a bar of 10% and 69% for predicting no change", "least_change_taken_as_resolved": "17%"}}}, "atoms_in_the_cell": {"Bi": 14, "Ga": 10, "O": 62, "Te": 7, "Ti": 6}, "density_g_per_cm3": 6.58, "youngs_modulus_gpa": 60.498, "mean_coordination": 5.135, "mean_bond_length_angstrom": 2.099, "formation_energy_ev_per_atom": -1.818, "static_dielectric_constant": 26.032, "refractive_index": 2.24, "tauc_gap_ev": 3.623, "bulk_modulus_gpa": 47.398, "shear_modulus_gpa": 23.498, "electronic_dielectric_constant": 4.736, "hse06_gap_between_levels_at_gamma_ev": 3.662, "failures": [], "structure_from_the_learned_potential": {"cubic_cell_side_angstrom": 11.387, "positions_angstrom": {"Bi": [[9.378, 3.474, 6.105], [9.502, 1.357, 2.797], [10.323, 6.387, 7.94], [3.181, 0.036, 5.9], [8.832, 7.521, 11.178], [11.161, 5.529, 2.829], [6.171, 5.38, 7.327], [1.407, 9.479, 8.193], [8.397, 3.411, 10.084], [6.168, 1.423, 0.8], [9.886, 11.342, 10.131], [4.331, 2.421, 8.457], [5.783, 2.556, 4.903], [8.07, 6.237, 4.653]], "Ga": [[3.118, 4.453, 5.533], [11.143, 9.29, 2.046], [7.599, 1.313, 7.728], [4.148, 3.577, 2.254], [0.672, 11.077, 4.045], [8.281, 10.275, 1.265], [4.448, 8.421, 8.357], [5.428, 6.742, 2.187], [0.112, 4.372, 10.066], [1.336, 2.327, 3.855]], "O": [[7.348, 4.907, 0.142], [8.657, 9.681, 10.774], [11.093, 4.401, 7.231], [9.344, 8.844, 1.812], [1.546, 3.481, 5.228], [2.88, 6.177, 4.81], [5.792, 1.265, 7.456], [9.948, 10.144, 5.064], [3.477, 4.895, 9.951], [2.184, 11.045, 9.834], [8.981, 0.552, 0.833], [10.854, 7.77, 10.409], [6.465, 10.486, 1.063], [6.948, 5.814, 2.686], [11.157, 1.239, 4.665], [11.129, 11.153, 2.39], [8.143, 0.867, 9.425], [0.723, 9.183, 3.769], [2.261, 0.674, 3.893], [0.585, 7.957, 6.626], [6.031, 4.001, 9.387], [9.765, 5.03, 9.637], [5.432, 9.163, 9.731], [4.294, 6.565, 7.8], [4.261, 3.812, 4.169], [0.99, 4.59, 0.411], [4.793, 3.277, 0.295], [7.95, 2.905, 1.886], [0.343, 7.415, 1.706], [8.149, 3.148, 7.876], [11.343, 2.747, 2.405], [8.271, 7.475, 8.94], [8.017, 11.01, 3.207], [8.757, 8.305, 6.422], [10.382, 7.108, 4.332], [2.736, 1.741, 7.079], [5.9, 7.794, 0.759], [1.27, 3.172, 9.165], [10.264, 10.616, 7.944], [5.611, 6.243, 5.321], [9.731, 5.537, 1.273], [4.457, 0.214, 11.318], [1.109, 10.735, 6.082], [4.76, 3.747, 6.719], [4.726, 7.936, 3.387], [9.264, 4.715, 3.659], [2.415, 4.711, 7.283], [4.363, 5.357, 1.612], [11.211, 1.771, 7.305], [3.386, 9.68, 7.385], [2.352, 3.089, 2.311], [10.677, 2.807, 11.018], [7.014, 10.442, 5.864], [5.262, 2.048, 2.592], [6.116, 8.187, 7.31], [3.446, 9.269, 0.509], [8.78, 1.012, 6.334], [0.918, 5.923, 9.327], [8.793, 5.521, 6.604], [2.668, 7.856, 9.147], [7.18, 4.073, 5.27], [0.83, 9.508, 0.419]], "Te": [[1.13, 7.629, 11.332], [5.222, 5.003, 10.932], [7.716, 9.013, 7.877], [2.634, 11.005, 0.242], [8.068, 9.66, 4.585], [4.192, 7.478, 5.146], [0.985, 2.73, 0.767]], "Ti": [[5.29, 9.377, 0.108], [10.5, 0.326, 6.513], [2.679, 5.888, 8.69], [8.16, 4.676, 1.843], [1.093, 3.134, 7.401], [11.082, 8.511, 5.195]]}}, "structure_relaxed_by_dft": {"cubic_cell_side_angstrom": 11.351, "positions_angstrom": {"Bi": [[9.359, 3.457, 6.077], [9.468, 1.372, 2.785], [10.309, 6.372, 7.932], [3.179, 0.054, 5.884], [8.782, 7.456, 11.145], [11.127, 5.489, 2.842], [6.236, 5.268, 7.312], [1.398, 9.458, 8.17], [8.429, 3.359, 10.104], [6.168, 1.421, 0.771], [9.906, 11.296, 10.094], [4.297, 2.417, 8.48], [5.75, 2.511, 4.917], [8.028, 6.229, 4.635]], "Ga": [[3.116, 4.458, 5.513], [11.085, 9.242, 2.095], [7.569, 1.32, 7.715], [4.147, 3.568, 2.236], [0.632, 11.026, 4.075], [8.258, 10.243, 1.215], [4.464, 8.379, 8.311], [5.405, 6.746, 2.15], [0.14, 4.356, 10.018], [1.327, 2.313, 3.84]], "O": [[7.329, 4.927, 0.112], [8.636, 9.64, 10.719], [11.069, 4.397, 7.205], [9.277, 8.811, 1.839], [1.525, 3.499, 5.196], [2.898, 6.196, 4.81], [5.756, 1.246, 7.464], [9.864, 10.189, 5.007], [3.438, 4.873, 9.95], [2.109, 10.992, 9.843], [8.968, 0.564, 0.806], [10.826, 7.75, 10.402], [6.439, 10.475, 1.045], [6.911, 5.794, 2.661], [11.116, 1.276, 4.664], [11.085, 11.125, 2.391], [8.153, 0.881, 9.407], [0.623, 9.131, 3.833], [2.241, 0.646, 3.885], [0.531, 7.937, 6.608], [5.957, 3.949, 9.353], [9.746, 5.023, 9.636], [5.471, 9.148, 9.657], [4.317, 6.526, 7.8], [4.238, 3.781, 4.147], [0.989, 4.554, 0.418], [4.788, 3.274, 0.301], [7.938, 2.89, 1.785], [0.355, 7.375, 1.727], [8.106, 3.168, 7.868], [11.295, 2.747, 2.372], [8.261, 7.435, 8.895], [7.92, 11.036, 3.178], [8.85, 8.276, 6.385], [10.307, 7.046, 4.305], [2.695, 1.761, 7.058], [5.928, 7.806, 0.736], [1.318, 3.155, 9.137], [10.236, 10.567, 7.905], [5.605, 6.182, 5.305], [9.688, 5.553, 1.258], [4.426, 0.19, 11.242], [1.092, 10.743, 6.096], [4.744, 3.698, 6.699], [4.747, 7.929, 3.394], [9.205, 4.661, 3.629], [2.419, 4.699, 7.264], [4.326, 5.363, 1.59], [11.131, 1.792, 7.327], [3.388, 9.653, 7.35], [2.353, 3.032, 2.274], [10.646, 2.774, 10.939], [6.981, 10.419, 5.845], [5.278, 2.034, 2.589], [6.168, 8.128, 7.249], [3.444, 9.213, 0.475], [8.733, 1.045, 6.297], [0.919, 5.916, 9.277], [8.748, 5.518, 6.587], [2.669, 7.84, 9.118], [7.155, 4.044, 5.284], [0.835, 9.464, 0.463]], "Te": [[1.124, 7.604, 11.327], [5.197, 4.985, 10.877], [7.747, 8.962, 7.825], [2.626, 10.945, 0.267], [8.007, 9.696, 4.52], [4.235, 7.455, 5.148], [0.993, 2.703, 0.756]], "Ti": [[5.285, 9.377, 0.065], [10.46, 0.352, 6.497], [2.686, 5.88, 8.663], [8.13, 4.67, 1.828], [1.107, 3.122, 7.373], [10.886, 8.461, 5.244]]}}, "run_times": ["r²SCAN response to a field in our DFT code, 8 runs (96 to 101 atoms): 32 to 39 s each on one H100.", "r²SCAN+rVV10 relaxation in our DFT code, 4 runs (96 to 101 atoms): 82 to 237 s each on 8 vCPUs (AMD EPYC, Intel Xeon).", "r²SCAN+rVV10 force constants in our DFT code, along moves proposed by the learned potential PET-MAD-S 1.6, 4 runs (96 to 101 atoms): 177 to 286 s each on 8 vCPUs (AMD EPYC, Intel Xeon)."]}